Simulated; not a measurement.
{"formula": "Ca6Ag3N", "space_group": "P2_1/c", "property": "orbital make-up of the electronic states", "method": {"name": "r²SCAN, with Löwdin's projections of the states", "program": "our DFT code", "known_error": "In our tests on 61 crystals, our DFT code and VASP agreed within 0.05 eV on a centre and 1 point on a share nine times in ten, but another choice of orbitals often changes a share by 10 to 60% of itself, and typically moves a centre by 0.1 eV, or by 0.3 for an early metal's d and 0.7 for a metal's p."}, "notes": ["Our DFT code projects the states on free atoms' orbitals, made orthogonal by Löwdin's method, and our own script averages over energy, so counts and shares are approximate.", "A shell's centre is the mean energy of the middle 80% of its filled states, over all its element's atoms, and its marks are the means around their 10% and 90% points. Its count includes its share of the bonds, so a formally empty shell has one too.", "What a shell has below the lowest energy that is counted, as in the 2s bands of N, O and F, is left out, so its count can be short.", "Energies are from the Fermi level, and states are counted down to −12 eV. A shell may have gaps between its marks, so its centre is a mean and needn't be a level. Weight in a distant band can pull a mark far out, and the centre too.", "Densities of states are of both spins, and are converged to about 5%, except beside narrow peaks and in dips. Those at the Fermi level are averaged over about 0.1 eV, so beside a steep edge they take in its tail.", "The empty d shell of Ca is projected on for the shares, and not for the counts.", "The d shell of Ca is wide enough to take in part of the neighbours' states, so its weight at the Fermi level can be too high."], "caution": "Some of these results are doubtful; see the notes after them.", "structure": {"cell": {"a": 6.942, "b": 7.729, "c": 11.767, "beta": 121.44}, "sites": [["Ca", "4e", 0.1567, 0.1597, 0.4505], ["Ca", "4e", 0.2958, 0.7174, 0.4414], ["Ca", "4e", 0.4008, 0.0358, 0.2723], ["Ag", "2a", 0, 0, 0], ["Ag", "4e", 0.1971, 0.0972, 0.7461], ["N", "2d", 0.5, 0, 0.5]], "relaxed_in": "r²SCAN", "starting_structure": "a calculated one from the Alexandria database"}, "values": {"filled_shells": {"Ag 4d": {"electrons_per_atom": 9.9, "centre_eV": -5.07, "lower_mark_eV": -5.3, "upper_mark_eV": -4.9}, "N 2p": {"electrons_per_atom": 4.9, "centre_eV": -2.61, "lower_mark_eV": -3.1, "upper_mark_eV": -1.7}}, "states_at_the_fermi_level_per_eV_per_atom": 0.46, "mean_states_per_eV_per_atom_in_ranges_from_the_fermi_level": {"−1.5 to 0 eV": 0.4, "−0.3 to 0 eV": 0.52, "0 to 0.3 eV": 0.48, "0 to 1.5 eV": 0.67}, "shares_at_the_fermi_level_percent": {"Ca 3d": 51, "N 2p": 2, "Ag 4d": 1, "the rest": 45}, "states_at_the_fermi_level_per_eV_per_atom_of_its_element": {"Ca 3d": 0.39, "Ag 4d": 0.016, "N 2p": 0.11}}, "ground_state": {"method": "r²SCAN", "program": "our DFT code", "energy_above_hull_meV_per_atom": 68, "magnetic_order": "none"}, "notes_on_the_results": {"notes": ["Within 1.5 eV of the Fermi level the density of states, per eV and atom and averaged over about 0.1 eV, is highest (0.90) at +1.30 eV. Within 1.5 eV of the Fermi level it is lowest (0.099) at the lower end of that range.", "The rest of the states lies in shells that aren't named, such as most elements' outer s, or in no orbital, as between the atoms. At the Fermi level it is so large that the named shells are a poor description. Most metals' empty p shells aren't projected on, so their neighbours' counts and shares take in part of that weight."]}, "run_times": {"this_property": ["Our DFT code, r²SCAN single point with density of states, 2 runs (20 atoms, 100 k-points, 630-point k-mesh for the density of states): 2.9 to 3.2 min each on 16 vCPUs (Intel Xeon).", "Of these, the runs added for the analysis of the shells (methods run: r²SCAN) used 46 vCPU-minutes.", "Of these, the runs added for the analysis of the Fermi level (methods run: r²SCAN) used 51 vCPU-minutes.", "A calculation may also rest on runs that weren't added for it."]}}